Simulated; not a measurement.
{"property": "migration barrier, by several methods", "host": "BAs", "host_structure": "zinc-blende", "defect": "interstitial V", "charge": 1, "unpaired_electrons": 2, "definition": "The highest point of the lowest path that was found on which the guest can travel without end in at least one direction, counted from the defect's lowest form (a form is a relaxed local minimum), at a fixed charge and spin. As for diffusion in equilibrium, the path needn't pass through that form, though a guest that starts there has to get out of it first. The guest may take a host atom's site while that atom stays beside it (within 3.3 Å for the lowest form, unless the path has a lower one, and about 4.7 Å on the way, or 0.3 Å more in the larger cell). It leaves out the energy to form the defect, and any trapping at others. That path is r²SCAN's, for travel in all three dimensions. A rough first look in r²SCAN tried the charges +4, +3, +2, +1 and 0. This one was taken as the lowest of those over part of the gap. It needn't be the stable one at a given Fermi level.", "in_every_method": "The structures are r²SCAN's, in fixed supercells on the host's r²SCAN lattice, and the other methods' values are at those. A method shares the doubts of those that it builds on. There is no zero-point, thermal or spin–orbit term, and the two functionals have no added dispersion term. The number of unpaired electrons is held. A charged cell has a uniform background, and no correction, which would nearly cancel in a barrier.", "check_against_measurements": "Only the two functionals were set against measurements of anything like this defect. The search can miss a lower form or path, which no later method would mend, and a measured barrier can include trapping or be along a harder direction.", "methods": [{"method": "r²SCAN", "program": "dft", "how": "Plane-wave PAW DFT, on the host's r²SCAN lattice, with the supercell fixed and all atoms free. Forms were relaxed from many starts and joined by climbing-image elastic bands, in r²SCAN at 420 eV, in 64 sites with 2×2×2 k-points. The search then went on from its low forms and hops in 216 sites with one mean-value k-point. In all it took 158 relaxations and 93 bands in r²SCAN. r²SCAN's barrier is from single points on the deciding structures, at 520 eV with 2×2×2 k-points. Those runs were made earlier, and aren't among the times below.", "known_error": "It missed 10 loosely measured barriers of interstitials, most in nitrides, by 0.43 eV on average (at worst 1.15 too low).", "barrier_eV": 2.56}, {"method": "HSE06", "program": "dft", "how": "r²SCAN's value, plus the change from r²SCAN to HSE06 in self-consistent single points, in 64 sites at 520 eV with 2×2×2 k-points.", "known_error": "With its own structures it did about as well as r²SCAN on those.", "barrier_eV": 2.48}, {"method": "RPA+ on r²SCAN's orbitals", "program": "dft", "how": "r²SCAN's value, plus the change from r²SCAN to exact exchange with random-phase correlation and a local short-range correction, evaluated once on r²SCAN's orbitals. That is for the whole cell of 64 sites at 500 eV, without the cores' correlation, at the one k-point (½, ½, 0).", "known_error": "It wasn't checked on this sort of defect, and was no nearer than r²SCAN to other guests' measured barriers. Another k-point moved its change by up to 0.24 eV in a test with a small gap, and by 0.03 or less in four others.", "barrier_eV": 2.62, "each_run_with_its_scf": ["21.9 minutes on 32 vCPUs, with 23 GiB", "18.7 minutes on 32 vCPUs, with 23 GiB"]}, {"method": "RPA+ on HSE06's orbitals", "program": "dft", "how": "HSE06's value, plus the change from HSE06 to exact exchange with random-phase correlation and a local short-range correction, evaluated once on HSE06's orbitals. That is for the whole cell of 64 sites at 500 eV, without the cores' correlation, at the one k-point (½, ½, 0).", "known_error": "It wasn't checked on this sort of defect, and was no nearer than r²SCAN to other guests' measured barriers. Other k-points moved its change by up to 0.05 eV in five hops in Si and Ge.", "barrier_eV": 2.59, "each_run_with_its_scf": ["21.4 minutes on 32 vCPUs, with 28 GiB", "30.3 minutes on 32 vCPUs, with 28 GiB"]}, {"method": "CCSD(T) embedded in RPA+", "program": "dft", "how": "The value in RPA+ on HSE06's orbitals, plus the change when coupled cluster with singles, doubles and perturbative triples replaces it for 12 electrons on and around 1 V and 4 B, in the same cell and at the same k-point. It keeps about 8 to 11 virtual natural orbitals for each occupied one, with an MP2 correction for more. The rest of the crystal stays in RPA+.", "known_error": "It wasn't checked on this sort of defect, and was no nearer than r²SCAN to other guests' measured barriers. A larger region or more virtual orbitals moved it by up to 0.03 eV in five simple closed-shell hops.", "doubts": ["Some of these results are doubtful; see the notes after them."], "barrier_eV": 2.64, "each_run_with_its_scf_and_rpa": ["51.1 minutes on 32 vCPUs, with 28 GiB", "37.3 minutes on 32 vCPUs, with 28 GiB"], "notes_on_the_results": {"doubts": ["The program warned of embedding_open_shell_cut, as given below."]}}], "warnings_in_those_runs": {"correlation_precision": "With these settings, the correlated method runs partly below double precision.", "embedding_open_shell_cut": "Energy differences, such as spin gaps, can be wrong by several tenths of an eV."}, "structures": {"about": "r²SCAN's places in the smaller cell, in Å, of the atoms near the change, at the minimum and then at the saddle, where like atoms are paired by nearness. The saddle needn't lie beside the minimum, so the arrows needn't show a single hop, and an atom's periodic image may be nearer to the guest than the place that is shown. A star marks CCSD(T)'s region.", "unit_cell_ang": [[4.784, 0.0, 0.0], [0.0, 4.784, 0.0], [0.0, 0.0, 4.784]], "supercell_ang": [[0.0, 0.0, 9.568], [9.568, 0.0, 0.0], [0.0, 9.568, 0.0]], "atoms": ["V* 0.00 0.00 0.00 → 0.58 -0.93 0.90", "B* -1.18 -1.18 1.18 → -1.34 -1.22 1.18", "B* 1.24 -1.25 -1.25 → 1.22 -1.26 -1.31", "B* 1.24 1.25 1.25 → 1.25 1.30 1.26", "B* -1.25 1.25 -1.25 → -1.15 1.20 -1.20", "As 0.05 -2.51 -0.06 → 0.06 -2.71 -0.33", "As 0.05 0.06 2.52 → 0.09 0.30 2.71", "As 2.50 0.03 -0.02 → 2.53 0.05 -0.04", "As 0.02 2.51 -0.02 → 0.03 2.42 -0.01", "As 0.02 0.03 -2.51 → 0.02 0.01 -2.43", "As -2.51 0.06 -0.06 → -2.39 0.03 -0.03", "As 2.42 -2.37 2.37 → 2.41 -2.32 2.35", "B 1.24 -3.60 1.20 → 1.22 -3.61 1.12", "B 1.24 -1.19 3.60 → 1.25 -1.12 3.65", "B 3.63 -1.19 1.19 → 3.67 -1.16 1.17"]}, "run_times": ["r²SCAN single point, in the DFT code, 2 runs (65 atoms): 38 to 39 s each on 16 vCPUs (AMD EPYC).", "HSE06 single point, in the DFT code, 2 runs (65 atoms): 169 to 422 s each on 16 vCPUs (AMD EPYC).", "RPA+ single point on r²SCAN's orbitals, in the DFT code, 2 runs (65 atoms): 1,124 to 1,312 s each on 32 vCPUs (AMD EPYC, Intel Xeon).", "RPA+ single point on HSE06's orbitals, in the DFT code, 2 runs (65 atoms): 1,285 to 1,818 s each on 32 vCPUs (AMD EPYC).", "CCSD(T) within RPA+ single point on HSE06's orbitals, in the DFT code, 2 runs (65 atoms): 2,238 to 3,070 s each on 32 vCPUs (AMD EPYC)."]}